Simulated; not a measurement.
{"formula": "C20H14CuN10O14S4", "space_group": "P-1", "property": "Bader charges", "method": {"name": "r²SCAN+rVV10, with Bader's analysis of the density", "program": "our DFT code", "known_error": "In our tests on over 100 crystals, our DFT code's and VASP's mean charges of an element differed by 0.01 e in the median, and by about 0.3 e at most, in perchlorates, where our DFT code's match a calculation with all the electrons."}, "notes": ["Sites are numbered by element in the order of the structure's list, and are given only where an element's atoms differ by 0.05 e or more.", "A Bader charge is not an oxidation state: in a salt it's usually smaller, and in an alloy it also counts how the atoms share the space.", "Our own script averages the atoms' charges, and gives any maximum of the density on a bond between two like atoms of a non-metal or metalloid to those atoms.", "The remaining notes are on the crystal's structure and ground state.", "Without a U, the gap in r²SCAN+rVV10 of a compound with moments on an open d shell can be several times too narrow.", "r²SCAN+rVV10 can choose the wrong magnetic order, or give one to a crystal that really has none."], "caution": "The crystal's structure or ground state is in some doubt; see the notes after the results.", "structure": {"cell": {"a": 8.895, "b": 9.128, "c": 10.327, "alpha": 65.23, "beta": 86.98, "gamma": 69.23}, "sites": [["Cu", "1a", 0, 0, 0], ["C", "2i", 0.0784, 0.3475, 0.7252], ["C", "2i", 0.0987, 0.1851, 0.7211], ["C", "2i", 0.1449, 0.463, 0.6315], ["C", "2i", 0.2007, 0.071, 0.2329], ["C", "2i", 0.1969, 0.1555, 0.6121], ["C", "2i", 0.2336, 0.424, 0.5287], ["C", "2i", 0.2623, 0.2689, 0.5186], ["C", "2i", 0.2912, 0.9668, 0.1568], ["C", "2i", 0.4508, 0.4502, 0.0488], ["C", "2i", 0.4829, 0.7724, 0.0737], ["O", "2i", 0.0544, 0.7023, 0.0697], ["O", "2i", 0.0405, 0.0748, 0.8001], ["O", "2i", 0.0702, 0.4411, 0.2046], ["O", "2i", 0.1338, 0.9296, 0.6157], ["O", "2i", 0.3131, 0.6558, 0.4652], ["O", "2i", 0.3436, 0.5324, 0.3204], ["O", "2i", 0.3823, 0.9162, 0.5952], ["N", "2i", 0.0213, 0.5956, 0.1769], ["N", "2i", 0.2295, 0.9388, 0.0609], ["N", "2i", 0.2398, 0.9876, 0.6076], ["N", "2i", 0.302, 0.5457, 0.4317], ["N", "2i", 0.3365, 0.83, 0.0118], ["H", "2i", 0.0874, 0.1688, 0.1695], ["H", "2i", 0.127, 0.5828, 0.6388], ["H", "2i", 0.1727, -0.0143, 0.3345], ["H", "2i", 0.2728, 0.1347, 0.2544], ["H", "2i", 0.3399, 0.2364, 0.4426], ["H", "2i", 0.3507, 0.5333, 0.0813], ["H", "2i", 0.4749, 0.6607, 0.8561], ["S", "2i", 0.3497, 0.3764, 0.9541], ["S", "2i", 0.4966, 0.8555, 0.1935]], "relaxed_in": "r²SCAN+rVV10", "starting_structure": "a measured one from the Crystallography Open Database"}, "values": {"mean_charges_e": {"Cu": 1.26, "C": 0.25, "O": -0.58, "N": -0.09, "H": 0.12, "S": 0.28}, "charges_of_unlike_sites_e": {"C1": 0.24, "C2": 0.96, "C3": 0.04, "C4": 0.02, "C5": 0.24, "C6": 0.29, "C7": 0.06, "C8": 0.45, "C9": -0.08, "C10": 0.3, "O1": -0.52, "O2": -1.18, "O3": -0.48, "O4": -0.44, "O5": -0.47, "O6": -0.49, "O7": -0.49, "N1": 0.35, "N2": -0.82, "N3": 0.39, "N4": 0.35, "N5": -0.72, "H1": 0.1, "H2": 0.18, "H3": 0.11, "H4": 0.06, "H5": 0.17, "H6": 0.12, "H7": 0.09, "S1": 0.22, "S2": 0.34}, "mean_basin_volumes_Å3": {"Cu": 9.3, "C": 8.9, "O": 16.3, "N": 9.3, "H": 6.0, "S": 24.6}}, "ground_state": {"method": "r²SCAN+rVV10", "program": "our DFT code", "energy_above_hull_meV_per_atom": 548, "magnetic_order": "ferromagnetic", "kind_of_order_is_decided_in_this_method": false}, "notes_on_the_results": {"notes": ["The basins leave out 2% of the cell, where the density is under 0.001 electrons per bohr³.", "The remaining notes are on the crystal's structure and ground state.", "The crystal's relaxation moved far from the starting structure.", "Its volume ends 8% smaller than in the measured structure from which it began. The calculation leaves out thermal and zero-point expansion.", "The magnetic order is undecided, since the lowest states are too close to rank with confidence. The spins lie 8.9 Å or more apart and hardly couple, so they would be paramagnetic at all but the lowest temperatures."]}, "run_times": {"this_property": ["Our DFT code, r²SCAN+rVV10 single point with Bader charges (63 atoms, 64 k-points, spin-polarised): 2.4 min on 16 vCPUs (AMD EPYC)."]}}